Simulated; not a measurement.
{"formula": "W2C", "space_group": "Pbcn", "property": "barrier to an atom's migration", "of": {"atom": "W", "mechanism": "vacancy", "path": "the easiest that leads in all three directions"}, "method": {"name": "r²SCAN in a supercell, on paths from nudged elastic bands in the learned potential PET-MAD", "program": "The DFT code, with UPET 0.3.1 and ASE 3.30 for the paths"}, "notes": ["The barrier is the least energy, above the lowest form of one isolated vacancy, at which the hops that were found join into one network in three directions. The energy to make the vacancy, its binding to other defects, and zero-point motion are left out.", "The supercell has 48 atoms and repeats every 9.3 Å, with the crystal's lattice held. The vacancy is neutral, since the crystal is a metal.", "The potential's own values and the size corrections come from structures that the learned potential PET-MAD relaxed and DFT didn't. The potential was trained on r²SCAN.", "Each energy has its own size correction, for the strain between the defect and its periodic copies, which the potential finds in a cell of 288 atoms.", "The limiting hop is that of DFT's path, and needn't be the one that sets the potential's own barrier.", "Fixed settings of the search for hops, unless a run says otherwise: BFGS relaxes the defect's forms to 0.015 eV/Å or for 150 steps, whichever comes first. A band starts with 5 to 9 images between its ends, and has springs of 1 eV/Å² and the improved tangent. FIRE moves it to 0.3 eV/Å or for 25 steps, and then, with its top image climbing and looser limits for the others, to 0.04 eV/Å or for 80 steps. A band that passes a resting place is split there. A top image that hasn't settled is then moved on its own, by BFGS. A hop is given up if its ends relax to other places, if over 0.12 eV/Å is left on its top image, or if an atom jumps over 2.2 Å between images. In a larger cell BFGS relaxes each form and saddle to 0.01 eV/Å or for 110 steps, with a saddle kept from moving along its band. Any band still running 120 minutes into the search is stopped, and so is any relaxation at 180 minutes.", "Fixed settings of DFT's correction of a hop: it takes up to 10 quasi-Newton steps, which start from the potential's force constants and move no atom over 0.2 Å. They end once the next is predicted to change the energy by under 0.02 eV, or 0.06 after the last that is allowed, and that change is added. A saddle whose first forces reach 0.15 eV/Å (rms) is also tested by a step off it, if any step is left.", "The values leave out spin–orbit coupling."], "caution": "Some of these results are doubtful; see the notes after them.", "values": {"barrier_in_all_three_directions_eV": 3.16, "hops_calculated_in_DFT": [{"between": "two W sites", "length_Å": 2.9, "direction": "in the ac plane", "saddle_above_the_lowest_form_eV": 2.62}, {"between": "two W sites", "length_Å": 2.94, "saddle_above_the_lowest_form_eV": 2.69}, {"between": "two W sites", "length_Å": 2.87, "saddle_above_the_lowest_form_eV": 3.16}], "neighbours_of_the_moving_atom": {"at_the_limiting_saddle": "6 C at 2.43 to 2.62 Å and 4 W at 2.66 to 2.71 Å", "nearest_other_atom_there": "W at 3.28 Å", "nearest_C_there_had_they_not_moved": "2.64 to 2.79 Å", "nearest_C_when_it_is_on_its_lattice_site": "3 at 2.11 Å"}, "size_correction_in_the_barrier_eV": -0.01, "by_the_learned_potential_alone": {"barrier_in_all_three_directions_eV": 2.53, "energies_along_the_limiting_hop_without_size_correction_eV": [0.0, 0.81, 1.97, 2.44, 1.98, 0.84, 0.02], "limiting_hop_bows_by_Å": 0.2}}, "structure": {"cell": {"a": 4.716, "b": 6.079, "c": 5.207}, "sites": [["W", "8d", 0.244, 0.1232, 0.0811], ["C", "4c", 0, 0.3788, 0.25]], "relaxed_in": "r²SCAN", "starting_structure": "a calculated one from the Materials Project"}, "ground_state": {"method": "r²SCAN", "program": "dft", "energy_above_hull_meV_per_atom": 110, "magnetic_order": "none"}, "notes_on_the_results": {"notes": ["On the potential's vacancy and saddle, r²SCAN found forces of 0.26 eV/Å (rms). Relaxing them in r²SCAN moved atoms by up to 0.05 Å. That took 1 step for the vacancy and 1 step for the saddle.", "The easiest path, which crosses the crystal in the ac plane, takes 2.69 eV, by a calculation that rests partly on structures which only the potential relaxed.", "In the supercell the potential has 2.44 eV for the saddle that limits its own easiest path, and on the same structures, with no atom moved, a second potential, PET-OMat, has 2.69 eV.", "The search follows a limited number of forms and hops, and can miss a lower path. Of 12 candidate hops, 6 were followed to a saddle."]}, "run_times": {"this_property": ["The learned potential PET-MAD, relaxations and nudged elastic bands for a vacancy's hops (47 atoms, at least 6 paths, minima and saddles relaxed again with 287 atoms): 3.7 min on 16 vCPUs (AMD EPYC).", "The learned potential PET-MAD, finite-difference Hessian to precondition DFT's steps, 4 runs (47 atoms): 39 to 44 s each on 4 vCPUs (AMD EPYC), summing to 2.8 min.", "r²SCAN single point, 16 runs (47 atoms, 96 k-points): 48 s to 1.8 min each on 16 vCPUs (AMD EPYC), summing to 20 min.", "Together these used 6.6 vCPU-hours."]}}